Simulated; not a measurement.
{"formula": "(H3O)HSO4", "space_group": "P2_12_12_1", "property": "band gap", "method": {"name": "HSE06, without phonons or spin–orbit coupling, but for the values that name the coupling", "program": "dft", "known_error": "In our tests on crystals of molecules or rare-gas atoms, HSE06's gap was 2 to 4.6 eV narrower than our G₀W₀'s and 3.8 narrower than one measured band gap, though 0.3 above one edge of absorption."}, "notes": ["HSE06's band edges were sought on its k-mesh, at points where the ground state's bands lie at or near their edges, and where its own levels pointed to a narrower gap. So a place that symmetry doesn't fix is usually taken from those bands, and is only rough.", "Coordinates of k are in the reciprocal axes of the conventional cell."], "values": {"band_gap_eV": 7.99, "gap_type": "indirect", "valence_top_at": "near k = (0.39, 0, 0)", "conduction_bottom_at": "Γ", "least_direct_gap_eV": 8.02, "least_direct_gap_at": "Γ", "band_gap_with_spin_orbit_eV": 7.98}, "structure": {"cell": {"a": 6.904, "b": 6.402, "c": 7.901}, "sites": [["H", "4a", 0.1222, 0.0453, 0.4722], ["H", "4a", 0.138, 0.6497, 0.6819], ["H", "4a", 0.152, -0.0048, 0.0366], ["H", "4a", 0.1964, 0.1324, 0.6626], ["S", "4a", 0.1755, 0.5504, 0.3146], ["O", "4a", 0.0415, 0.5549, 0.174], ["O", "4a", 0.08, 0.52, 0.4784], ["O", "4a", 0.2083, 0.0199, 0.5708], ["O", "4a", 0.1933, 0.2697, 0.816], ["O", "4a", 0.1939, 0.6495, 0.7968]], "relaxed_in": "r²SCAN+rVV10", "starting_structure": "a calculated one from the Materials Project"}, "ground_state": {"method": "r²SCAN+rVV10", "program": "dft", "energy_above_hull_meV_per_atom": 0, "band_gap_eV": 6.64, "magnetic_order": "none"}, "notes_on_the_results": {"notes": ["The gap with spin–orbit coupling is HSE06's, less the 0.01 eV that the coupling takes from the gap in r²SCAN on this structure."]}, "run_times": {"this_property": ["HSE06 single point with band energies (40 atoms, 3×3×3 k-mesh, bands at 8 k-points): 24 s on 16 vCPUs (AMD EPYC).", "r²SCAN single point (40 atoms, 36 k-points): 22 s on 4 vCPUs (Intel Xeon).", "r²SCAN single point (40 atoms, 120 k-points): 20 s on 16 vCPUs (Intel Xeon).", "r²SCAN single point with band energies, 2 runs (40 atoms, 36 k-points): 11 s (bands at 56 k-points) and 14 s (bands at 11 k-points) on 16 vCPUs.", "r²SCAN+SOC single point with band energies (40 atoms, 36 k-points, with a search for the band edges over many further k-points): 1.9 min on 16 vCPUs (AMD EPYC).", "Together these used 51 vCPU-minutes.", "Of these, the runs added for a study of the band edges with spin–orbit coupling (methods run: r²SCAN, r²SCAN+SOC) used 45 vCPU-minutes.", "A calculation may also rest on runs that weren't added for it."]}}